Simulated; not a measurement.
{"formula": "BaLaAlO4", "space_group": "P2_12_12_1", "property": "Seebeck coefficient against doping and temperature", "of": {"carriers": "electrons"}, "method": {"name": "Boltzmann equation at a constant relaxation time, on r²SCAN's bands with spin–orbit coupling", "program": "The DFT code and BoltzTraP2 26.3.1", "known_error": "In our only tests with gaps over 1 eV in r²SCAN, on three oxides and TiCoSb, whose gaps reach 2.2 eV, it fell short of all 14 measured coefficients, typically by a third. Our checks add no k-points between the lines that a note describes, so a value can occasionally be off by several times what they show, above all where many bands cross near an edge, as in a supercell."}, "notes": ["Each mass is that of one parabolic band with as many electrons and the same conductivity or Seebeck coefficient.", "The values without an axis are for grains of all orientations side by side.", "While one sign of carrier conducts, the coefficient depends on how the relaxation time changes with energy, and not on its length. The second set of values has scattering in proportion to the density of states, which in doped crystals missed measurements by more, nearly always falling short, and sometimes had the wrong sign.", "Doping only moves the Fermi level in the static crystal's bands, which is crude at 10²¹ per cm³. Phonon drag and polarons are left out, and whether the crystal can be so doped or so heated isn't calculated.", "The remaining notes are on the crystal's structure and ground state.", "The gap in r²SCAN is typically 20 to 30% too narrow, by our tests."], "caution": "Some of these results are doubtful; see the notes after them.", "values": {"net_doping_per_cm3": [1e+18, 1e+19, 1e+20, 1e+21], "seebeck_coefficient_microvolt_per_K": {"300 K": [-634, -436, -242, -88], "600 K": [-729, -531, -334, -153], "900 K": [-781, -583, -385, -193]}, "seebeck_coefficient_with_scattering_by_density_of_states_microvolt_per_K": {"300 K": [-588, -390, -195, -21], "600 K": [-664, -465, -268, -80], "900 K": [-718, -519, -321, -128]}, "seebeck_coefficient_by_axis_microvolt_per_K": {"a": {"300 K": [-672, -474, -280, -136], "600 K": [-779, -580, -383, -195], "900 K": [-816, -617, -419, -222]}, "b": {"300 K": [-613, -415, -220, -54], "600 K": [-697, -499, -302, -122], "900 K": [-758, -560, -363, -175]}, "c": {"300 K": [-635, -437, -242, -76], "600 K": [-715, -516, -319, -132], "900 K": [-762, -564, -366, -172]}}, "conductivity_over_relaxation_time_1e18_per_ohm_m_s": {"300 K": [0.0099, 0.098, 0.97, 8.1], "600 K": [0.0074, 0.074, 0.73, 6.1], "900 K": [0.0051, 0.051, 0.5, 4.4]}, "conductivity_over_relaxation_time_by_axis_1e18_per_ohm_m_s": {"a": {"300 K": [0.0061, 0.061, 0.63, 7.4], "600 K": [0.0067, 0.067, 0.67, 6.8], "900 K": [0.0056, 0.056, 0.56, 5.3]}, "b": {"300 K": [0.011, 0.11, 1.1, 6.7], "600 K": [0.0066, 0.066, 0.64, 4.6], "900 K": [0.004, 0.04, 0.39, 3.1]}, "c": {"300 K": [0.012, 0.12, 1.2, 10], "600 K": [0.0089, 0.089, 0.87, 6.9], "900 K": [0.0056, 0.056, 0.55, 4.6]}}, "fermi_level_above_the_conduction_band_bottom_eV": {"300 K": [-0.13, -0.07, 0.0, 0.1], "600 K": [-0.32, -0.2, -0.08, 0.06], "900 K": [-0.55, -0.37, -0.19, 0.0]}, "conductivity_mass_in_electron_masses": {"300 K": [2.9, 2.9, 2.9, 3.5], "600 K": [3.8, 3.8, 3.9, 4.6], "900 K": [5.6, 5.6, 5.7, 6.5]}, "seebeck_mass_in_electron_masses": {"300 K": [3.0, 3.0, 3.0, 3.1], "600 K": [3.1, 3.1, 3.1, 3.1], "900 K": [3.1, 3.1, 3.1, 3.0]}, "highest_power_factor_over_relaxation_time_1e10_W_per_m_K2_s": {"300 K": 7.1, "600 K": 14, "900 K": 16}, "doping_at_that_power_factor_per_cm3": {"300 K": 4e+20, "600 K": 8e+20, "900 K": 1e+21}, "seebeck_coefficient_at_that_power_factor_microvolt_per_K": {"300 K": -147, "600 K": -169, "900 K": -193}, "gap_of_these_bands_eV": 5.03}, "structure": {"cell": {"a": 5.831, "b": 7.279, "c": 9.86}, "sites": [["Ba", "4a", 0.0126, 0.0859, 0.419], ["La", "4a", 0.0157, 0.2472, 0.8028], ["Al", "4a", 0.0174, 0.5271, 0.4161], ["O", "4a", 0.0053, 0.4154, 0.5753], ["O", "4a", 0.1177, 0.7496, 0.4492], ["O", "4a", 0.2414, 0.4359, 0.3159], ["O", "4a", 0.2409, 0.9874, 0.1726]], "relaxed_in": "r²SCAN", "starting_structure": "a calculated one from the Materials Project"}, "ground_state": {"method": "r²SCAN", "program": "dft", "energy_above_hull_meV_per_atom": 0, "magnetic_order": "none"}, "notes_on_the_results": {"notes": ["The bands have a gap of 5.03 eV, against a gap of 5.04 eV without spin–orbit coupling. r²SCAN puts empty f bands too low and filled ones too high, so these results would be unreliable if the narrow f bands of La lay near a band edge, which this calculation doesn't tell.", "Within 0.3 eV of their bottom, the conduction bands have minima at Γ (one valley), at Γ (one valley, 0.10 eV higher), at Γ (one valley, 0.18 eV higher), at the zone-boundary point k = (0, 0, 0.5) (one valley, in one spin–orbit branch, 0.22 eV higher) and further off at other points. Here k is in the reciprocal axes of the conventional cell. Valleys with a barrier of under 15 meV between them count as one. Where the coupling parts the spins, a valley that is named for a point may lie beside it. Where two bands cross, the interpolation can make the crossing look like a valley.", "The sums count the calculated bands' states within 1.2 eV of the band edges, with BoltzTraP2's limit on the Fermi function's argument (fd._FD_XMAX) set to 60. For the second set, our script finds the mean squared velocity at each energy in bins of 0.005 meV, on up to eight randomly shifted k-meshes. Some of the higher conduction bands in that range were left out, which can make the values at 900 K slightly off.", "BoltzTraP2 interpolated the bands from 252 k-points that symmetry leaves distinct, and misses further points near the edges by about 1 meV. The crystal's lattice planes lie up to 9.9 Å apart, so each k-point near a band edge was put on a line of 12 across the zone, at right angles to those planes. As a check, the sums were repeated with lines of half as many, and with a Fourier series that is smoother from one line to the next, each time with other random shifts. That changes the given tables of Seebeck coefficients and conductivities by 4% or less, with a coefficient's size taken as at least 86 μV/K and at most 500.", "The highest power factor is sought among the dopings of 10¹⁷ to 10²¹ per cm³ that give the coefficient the carriers' own sign, and leave the Fermi level within 0.5 eV of the gap. At 900 K it is still rising at one of those limits."]}, "run_times": {"this_property": ["r²SCAN+SOC single point with band energies, 2 runs (28 atoms, 24 k-points): 55 s (bands at 24 k-points) and 2.2 min (bands at 97 k-points) on 16 vCPUs (AMD EPYC).", "r²SCAN+SOC single point with band energies (28 atoms, 24 k-points, bands at 161 k-points): 6.7 min on 16 vCPUs (Intel Xeon).", "BoltzTraP2, band interpolation and Boltzmann transport, 3 runs (28 atoms, 100 bands): from 71 s to 2.0 min (both of those: 252 irreducible k-points) on 4 vCPUs, summing to 4.4 min.", "BoltzTraP2, band interpolation and search for valleys (28 atoms, 100 bands, 97 irreducible k-points): 2 s on 4 vCPUs (Intel Xeon).", "Together these used 2.9 vCPU-hours."]}}